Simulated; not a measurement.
{"formula": "PbCo2(HPO4)(PO4)(OH)·H2O", "space_group": "P2_1/m", "property": "infrared spectrum", "method": {"name": "r²SCAN+U (U = 2.3 eV on Co), from the harmonic vibrations at Γ and the Born charges, with those charges from Berry phases, and with the electronic permittivity in HSE06", "program": "dft", "known_error": "In our tests of r²SCAN on 200 measured infrared and Raman lines of 41 crystals, half of the frequencies were within 1.6% and nine in ten within 7%, soft ones worst, but no intensity was compared with a measurement; none of those tests was on a magnet."}, "notes": ["In our tests HSE06's electronic permittivity was 5% below the measured one in MnO, and 7 to 25% below PBEsol+U's in four oxides.", "By symmetry, the optical modes are 32Ag + 19Bg, seen in Raman spectra alone; and 24Au + 36Bu, seen in infrared spectra alone.", "Only a few kinds of bond are examined in naming a mode's motion, so it may also stretch others.", "The magnetic order has less symmetry than the atoms, and the modes are averaged over its domains, so any splitting that it causes is left out.", "The lines are at their harmonic, transverse frequencies, and a negative one is imaginary. Stability away from Γ wasn't calculated. Intensities are areas, averaged over directions and for a mole of the formula as it's written. A relative one has the largest as 100, and is null where symmetry forbids the line. Brackets give the direction of the field that is absorbed. Only the main shares of the kinetic energy are given.", "The values leave out spin–orbit coupling.", "The remaining notes are on the crystal's structure and ground state.", "In our tests on oxides, the gap in r²SCAN with a U missed measured ones by 0.5 eV on average, and was about as often too wide as too narrow.", "r²SCAN+U can choose the wrong magnetic order, or give one to a crystal that really has none."], "caution": "Some of these results are doubtful; see the notes after them.", "structure": {"cell": {"a": 7.45, "b": 6.302, "c": 8.927, "beta": 114.03}, "sites": [["Pb", "2e", 0.4905, 0.25, 0.2651], ["Co", "2a", 0, 0, 0], ["Co", "2c", 0, 0, 0.5], ["H", "2e", 0.0521, 0.25, 0.2849], ["H", "2e", 0.2531, 0.25, 0.4623], ["H", "2e", 0.589, 0.25, 0.8825], ["H", "2e", 0.8075, 0.25, 0.1087], ["P", "2e", 0.2741, 0.25, 0.8248], ["P", "2e", 0.7106, 0.25, 0.6614], ["O", "2e", 0.1078, 0.25, 0.4123], ["O", "2e", 0.1793, 0.25, 0.9485], ["O", "2e", 0.4961, 0.25, 0.5347], ["O", "2e", 0.5052, 0.25, 0.9424], ["O", "2e", 0.842, 0.25, 0.5634], ["O", "2e", 0.9361, 0.25, 0.1075], ["O", "4f", 0.2341, 0.0472, 0.7229], ["O", "4f", 0.2509, 0.5525, 0.2265]], "relaxed_in": "r²SCAN+U (U = 2.3 eV on Co)", "starting_structure": "a measured one from the Crystallography Open Database"}, "values": {"infrared_active_lines": 60, "strongest_line_cm-1": null, "as_calculated_for_the_unstable_structure": {"strongest_line_cm-1": 2346, "its_intensity_km_per_mol": 3842, "total_intensity_km_per_mol": 18172, "highest_polar_longitudinal_frequency_cm-1": 3796, "lines": [{"frequency_cm-1": -237, "symmetry": "Au (∥ b)", "relative_intensity": 6, "raman_active": false, "kinetic_energy": "H 57%, O 33%"}, {"frequency_cm-1": -236, "symmetry": "Bg", "relative_intensity": null, "raman_active": true, "kinetic_energy": "H 63%, O 29%", "motion": "bends HPO₄ groups"}, {"frequency_cm-1": 58, "symmetry": "Bg", "relative_intensity": null, "raman_active": true, "kinetic_energy": "Pb 94%"}, {"frequency_cm-1": 62, "symmetry": "Ag", "relative_intensity": null, "raman_active": true, "kinetic_energy": "Pb 97%"}, {"frequency_cm-1": 73, "symmetry": "Au (∥ b)", "relative_intensity": 1, "raman_active": false, "kinetic_energy": "Pb 53%, O 22%, Co 18%"}, {"frequency_cm-1": 76, "symmetry": "Ag", "relative_intensity": null, "raman_active": true, "kinetic_energy": "Pb 93%"}, {"frequency_cm-1": 79, "symmetry": "Bu (⊥ b)", "relative_intensity": 2, "raman_active": false, "kinetic_energy": "Pb 53%, O 24%, Co 16%"}, {"frequency_cm-1": 85, "symmetry": "Bu (⊥ b)", "relative_intensity": 2, "raman_active": false, "kinetic_energy": "Pb 58%, O 19%"}, {"frequency_cm-1": 100, "symmetry": "Au (∥ b)", "relative_intensity": 0, "raman_active": false, "kinetic_energy": "O 52%, Co 45%"}, {"frequency_cm-1": 116, "symmetry": "Au (∥ b)", "relative_intensity": 0, "raman_active": false, "kinetic_energy": "Co 73%, O 24%"}, {"frequency_cm-1": 126, "symmetry": "Au (∥ b)", "relative_intensity": 0, "raman_active": false, "kinetic_energy": "O 48%, Co 45%"}, {"frequency_cm-1": 132, "symmetry": "Bu (⊥ b)", "relative_intensity": 0, "raman_active": false, "kinetic_energy": "Co 65%, O 27%"}, {"frequency_cm-1": 132, "symmetry": "Au (∥ b)", "relative_intensity": 0, "raman_active": false, "kinetic_energy": "Co 95%"}, {"frequency_cm-1": 133, "symmetry": "Ag", "relative_intensity": null, "raman_active": true, "kinetic_energy": "O 67%, P 29%", "motion": "shifts HPO₄ groups"}, {"frequency_cm-1": 134, "symmetry": "Bg", "relative_intensity": null, "raman_active": true, "kinetic_energy": "O 75%, P 24%", "motion": "shifts HPO₄ groups"}, {"frequency_cm-1": 136, "symmetry": "Au (∥ b)", "relative_intensity": 0, "raman_active": false, "kinetic_energy": "Co 64%, O 30%"}, {"frequency_cm-1": 148, "symmetry": "Ag", "relative_intensity": null, "raman_active": true, "kinetic_energy": "O 85%"}, {"frequency_cm-1": 162, "symmetry": "Bu (⊥ b)", "relative_intensity": 0, "raman_active": false, "kinetic_energy": "Co 53%, O 31%"}, {"frequency_cm-1": 174, "symmetry": "Bg", "relative_intensity": null, "raman_active": true, "kinetic_energy": "O 85%"}, {"frequency_cm-1": 178, "symmetry": "Ag", "relative_intensity": null, "raman_active": true, "kinetic_energy": "O 76%, P 21%"}, {"frequency_cm-1": 179, "symmetry": "Bg", "relative_intensity": null, "raman_active": true, "kinetic_energy": "O 85%"}, {"frequency_cm-1": 183, "symmetry": "Au (∥ b)", "relative_intensity": 0, "raman_active": false, "kinetic_energy": "O 51%, Co 47%"}, {"frequency_cm-1": 186, "symmetry": "Bu (⊥ b)", "relative_intensity": 9, "raman_active": false, "kinetic_energy": "O 48%, Co 39%"}, {"frequency_cm-1": 188, "symmetry": "Au (∥ b)", "relative_intensity": 0, "raman_active": false, "kinetic_energy": "Co 55%, O 38%"}, {"frequency_cm-1": 188, "symmetry": "Bu (⊥ b)", "relative_intensity": 2, "raman_active": false, "kinetic_energy": "O 68%, Co 17%"}, {"frequency_cm-1": 197, "symmetry": "Ag", "relative_intensity": null, "raman_active": true, "kinetic_energy": "O 67%, P 32%"}, {"frequency_cm-1": 201, "symmetry": "Au (∥ b)", "relative_intensity": 7, "raman_active": false, "kinetic_energy": "O 52%, Co 35%"}, {"frequency_cm-1": 202, "symmetry": "Bu (⊥ b)", "relative_intensity": 0, "raman_active": false, "kinetic_energy": "O 47%, Co 43%"}, {"frequency_cm-1": 207, "symmetry": "Bg", "relative_intensity": null, "raman_active": true, "kinetic_energy": "O 95%", "motion": "turns HPO₄ groups"}, {"frequency_cm-1": 213, "symmetry": "Bu (⊥ b)", "relative_intensity": 4, "raman_active": false, "kinetic_energy": "O 74%, Co 18%"}, {"frequency_cm-1": 220, "symmetry": "Bu (⊥ b)", "relative_intensity": 4, "raman_active": false, "kinetic_energy": "O 45%, Co 39%"}, {"frequency_cm-1": 222, "symmetry": "Ag", "relative_intensity": null, "raman_active": true, "kinetic_energy": "O 89%"}, {"frequency_cm-1": 229, "symmetry": "Bg", "relative_intensity": null, "raman_active": true, "kinetic_energy": "O 93%"}, {"frequency_cm-1": 235, "symmetry": "Bu (⊥ b)", "relative_intensity": 4, "raman_active": false, "kinetic_energy": "Co 70%, O 23%"}, {"frequency_cm-1": 241, "symmetry": "Ag", "relative_intensity": null, "raman_active": true, "kinetic_energy": "O 83%"}, {"frequency_cm-1": 242, "symmetry": "Au (∥ b)", "relative_intensity": 1, "raman_active": false, "kinetic_energy": "O 72%"}, {"frequency_cm-1": 249, "symmetry": "Au (∥ b)", "relative_intensity": 0, "raman_active": false, "kinetic_energy": "O 71%, Co 25%"}, {"frequency_cm-1": 251, "symmetry": "Bu (⊥ b)", "relative_intensity": 2, "raman_active": false, "kinetic_energy": "Co 56%, O 37%"}, {"frequency_cm-1": 259, "symmetry": "Ag", "relative_intensity": null, "raman_active": true, "kinetic_energy": "O 78%, P 19%"}, {"frequency_cm-1": 278, "symmetry": "Bu (⊥ b)", "relative_intensity": 0, "raman_active": false, "kinetic_energy": "Co 51%, O 37%"}, {"frequency_cm-1": 292, "symmetry": "Bu (⊥ b)", "relative_intensity": 3, "raman_active": false, "kinetic_energy": "O 77%"}, {"frequency_cm-1": 293, "symmetry": "Bg", "relative_intensity": null, "raman_active": true, "kinetic_energy": "O 78%, H 21%"}, {"frequency_cm-1": 304, "symmetry": "Au (∥ b)", "relative_intensity": 0, "raman_active": false, "kinetic_energy": "O 71%, H 24%"}, {"frequency_cm-1": 341, "symmetry": "Ag", "relative_intensity": null, "raman_active": true, "kinetic_energy": "O 91%"}, {"frequency_cm-1": 356, "symmetry": "Bg", "relative_intensity": null, "raman_active": true, "kinetic_energy": "O 88%", "motion": "stretches Co–O"}, {"frequency_cm-1": 359, "symmetry": "Bu (⊥ b)", "relative_intensity": 10, "raman_active": false, "kinetic_energy": "O 82%"}, {"frequency_cm-1": 384, "symmetry": "Ag", "relative_intensity": null, "raman_active": true, "kinetic_energy": "O 93%", "motion": "shifts OH groups"}, {"frequency_cm-1": 396, "symmetry": "Bg", "relative_intensity": null, "raman_active": true, "kinetic_energy": "O 91%", "motion": "shifts OH groups"}, {"frequency_cm-1": 402, "symmetry": "Bg", "relative_intensity": null, "raman_active": true, "kinetic_energy": "O 99%"}, {"frequency_cm-1": 409, "symmetry": "Au (∥ b)", "relative_intensity": 0, "raman_active": false, "kinetic_energy": "O 96%", "motion": "stretches Co–O"}, {"frequency_cm-1": 410, "symmetry": "Ag", "relative_intensity": null, "raman_active": true, "kinetic_energy": "O 94%", "motion": "bends PO₄ groups"}, {"frequency_cm-1": 415, "symmetry": "Au (∥ b)", "relative_intensity": 1, "raman_active": false, "kinetic_energy": "O 70%, Co 25%", "motion": "shifts H₂O groups"}, {"frequency_cm-1": 416, "symmetry": "Bu (⊥ b)", "relative_intensity": 0, "raman_active": false, "kinetic_energy": "O 87%"}, {"frequency_cm-1": 425, "symmetry": "Ag", "relative_intensity": null, "raman_active": true, "kinetic_energy": "O 94%", "motion": "bends HPO₄ groups"}, {"frequency_cm-1": 436, "symmetry": "Au (∥ b)", "relative_intensity": 0, "raman_active": false, "kinetic_energy": "O 90%", "motion": "bends HPO₄ groups"}, {"frequency_cm-1": 439, "symmetry": "Bu (⊥ b)", "relative_intensity": 2, "raman_active": false, "kinetic_energy": "O 88%", "motion": "bends PO₄ groups"}, {"frequency_cm-1": 455, "symmetry": "Au (∥ b)", "relative_intensity": 0, "raman_active": false, "kinetic_energy": "O 61%, Co 26%", "motion": "shifts OH groups"}, {"frequency_cm-1": 460, "symmetry": "Bg", "relative_intensity": null, "raman_active": true, "kinetic_energy": "O 93%", "motion": "stretches Co–O"}, {"frequency_cm-1": 464, "symmetry": "Bu (⊥ b)", "relative_intensity": 0, "raman_active": false, "kinetic_energy": "O 75%, Co 20%", "motion": "stretches Co–O"}, {"frequency_cm-1": 482, "symmetry": "Ag", "relative_intensity": null, "raman_active": true, "kinetic_energy": "O 89%"}, {"frequency_cm-1": 499, "symmetry": "Bu (⊥ b)", "relative_intensity": 1, "raman_active": false, "kinetic_energy": "O 69%", "motion": "stretches Co–O"}, {"frequency_cm-1": 514, "symmetry": "Ag", "relative_intensity": null, "raman_active": true, "kinetic_energy": "O 66%, P 25%", "motion": "bends HPO₄ groups"}, {"frequency_cm-1": 529, "symmetry": "Bu (⊥ b)", "relative_intensity": 8, "raman_active": false, "kinetic_energy": "O 71%, P 18%", "motion": "bends HPO₄ groups"}, {"frequency_cm-1": 542, "symmetry": "Bu (⊥ b)", "relative_intensity": 6, "raman_active": false, "kinetic_energy": "O 78%, P 20%", "motion": "bends HPO₄ groups"}, {"frequency_cm-1": 543, "symmetry": "Ag", "relative_intensity": null, "raman_active": true, "kinetic_energy": "O 82%, P 17%", "motion": "bends HPO₄ groups"}, {"frequency_cm-1": 550, "symmetry": "Au (∥ b)", "relative_intensity": 1, "raman_active": false, "kinetic_energy": "O 74%, P 23%", "motion": "bends PO₄ groups"}, {"frequency_cm-1": 551, "symmetry": "Bg", "relative_intensity": null, "raman_active": true, "kinetic_energy": "O 72%, P 24%", "motion": "bends HPO₄ groups"}, {"frequency_cm-1": 557, "symmetry": "Bg", "relative_intensity": null, "raman_active": true, "kinetic_energy": "O 75%, P 23%", "motion": "bends PO₄ groups"}, {"frequency_cm-1": 559, "symmetry": "Au (∥ b)", "relative_intensity": 9, "raman_active": false, "kinetic_energy": "O 71%, P 23%", "motion": "bends HPO₄ groups"}, {"frequency_cm-1": 560, "symmetry": "Ag", "relative_intensity": null, "raman_active": true, "kinetic_energy": "O 75%, P 24%", "motion": "bends PO₄ groups"}, {"frequency_cm-1": 573, "symmetry": "Bu (⊥ b)", "relative_intensity": 3, "raman_active": false, "kinetic_energy": "O 75%, P 24%", "motion": "bends PO₄ groups"}, {"frequency_cm-1": 574, "symmetry": "Bu (⊥ b)", "relative_intensity": 3, "raman_active": false, "kinetic_energy": "O 80%, P 17%", "motion": "bends PO₄ groups"}, {"frequency_cm-1": 584, "symmetry": "Ag", "relative_intensity": null, "raman_active": true, "kinetic_energy": "O 81%, P 18%", "motion": "bends PO₄ groups"}, {"frequency_cm-1": 719, "symmetry": "Bg", "relative_intensity": null, "raman_active": true, "kinetic_energy": "H 81%, O 18%", "motion": "turns OH groups"}, {"frequency_cm-1": 724, "symmetry": "Ag", "relative_intensity": null, "raman_active": true, "kinetic_energy": "H 80%, O 18%", "motion": "turns OH groups"}, {"frequency_cm-1": 746, "symmetry": "Bu (⊥ b)", "relative_intensity": 18, "raman_active": false, "kinetic_energy": "H 80%, O 18%", "motion": "turns OH groups"}, {"frequency_cm-1": 747, "symmetry": "Au (∥ b)", "relative_intensity": 5, "raman_active": false, "kinetic_energy": "H 79%, O 19%", "motion": "turns OH groups"}, {"frequency_cm-1": 854, "symmetry": "Ag", "relative_intensity": null, "raman_active": true, "kinetic_energy": "O 70%, P 25%", "motion": "stretches P–O"}, {"frequency_cm-1": 854, "symmetry": "Bu (⊥ b)", "relative_intensity": 6, "raman_active": false, "kinetic_energy": "O 68%, P 27%", "motion": "stretches P–O"}, {"frequency_cm-1": 921, "symmetry": "Bg", "relative_intensity": null, "raman_active": true, "kinetic_energy": "H 84%", "motion": "turns H₂O groups"}, {"frequency_cm-1": 926, "symmetry": "Bu (⊥ b)", "relative_intensity": 2, "raman_active": false, "kinetic_energy": "O 94%", "motion": "stretches P–O"}, {"frequency_cm-1": 926, "symmetry": "Au (∥ b)", "relative_intensity": 17, "raman_active": false, "kinetic_energy": "H 77%, O 17%", "motion": "turns H₂O groups"}, {"frequency_cm-1": 929, "symmetry": "Ag", "relative_intensity": null, "raman_active": true, "kinetic_energy": "O 97%", "motion": "stretches P–O symmetrically"}, {"frequency_cm-1": 969, "symmetry": "Bu (⊥ b)", "relative_intensity": 8, "raman_active": false, "kinetic_energy": "O 82%", "motion": "stretches P–O symmetrically"}, {"frequency_cm-1": 972, "symmetry": "Ag", "relative_intensity": null, "raman_active": true, "kinetic_energy": "O 74%, P 21%", "motion": "stretches P–O"}, {"frequency_cm-1": 981, "symmetry": "Au (∥ b)", "relative_intensity": 33, "raman_active": false, "kinetic_energy": "O 45%, P 37%, H 18%", "motion": "stretches P–O antisymmetrically"}, {"frequency_cm-1": 983, "symmetry": "Bu (⊥ b)", "relative_intensity": 26, "raman_active": false, "kinetic_energy": "O 59%, P 40%", "motion": "stretches P–O antisymmetrically"}, {"frequency_cm-1": 983, "symmetry": "Bg", "relative_intensity": null, "raman_active": true, "kinetic_energy": "O 49%, P 38%", "motion": "stretches P–O antisymmetrically"}, {"frequency_cm-1": 987, "symmetry": "Ag", "relative_intensity": null, "raman_active": true, "kinetic_energy": "O 54%, P 32%", "motion": "stretches P–O antisymmetrically"}, {"frequency_cm-1": 1015, "symmetry": "Bu (⊥ b)", "relative_intensity": 26, "raman_active": false, "kinetic_energy": "H 45%, O 37%, P 18%"}, {"frequency_cm-1": 1016, "symmetry": "Ag", "relative_intensity": null, "raman_active": true, "kinetic_energy": "O 50%, P 37%", "motion": "stretches P–O antisymmetrically"}, {"frequency_cm-1": 1031, "symmetry": "Ag", "relative_intensity": null, "raman_active": true, "kinetic_energy": "H 61%, O 26%"}, {"frequency_cm-1": 1031, "symmetry": "Bu (⊥ b)", "relative_intensity": 18, "raman_active": false, "kinetic_energy": "O 48%, P 34%, H 18%", "motion": "stretches P–O antisymmetrically"}, {"frequency_cm-1": 1064, "symmetry": "Au (∥ b)", "relative_intensity": 21, "raman_active": false, "kinetic_energy": "O 51%, P 39%", "motion": "stretches P–O antisymmetrically"}, {"frequency_cm-1": 1068, "symmetry": "Ag", "relative_intensity": null, "raman_active": true, "kinetic_energy": "O 50%, P 34%, H 15%", "motion": "stretches P–O antisymmetrically"}, {"frequency_cm-1": 1070, "symmetry": "Bg", "relative_intensity": null, "raman_active": true, "kinetic_energy": "O 52%, P 41%", "motion": "stretches P–O antisymmetrically"}, {"frequency_cm-1": 1093, "symmetry": "Bu (⊥ b)", "relative_intensity": 7, "raman_active": false, "kinetic_energy": "O 38%, H 31%, P 30%", "motion": "stretches P–O antisymmetrically"}, {"frequency_cm-1": 1134, "symmetry": "Bg", "relative_intensity": null, "raman_active": true, "kinetic_energy": "H 90%", "motion": "turns H₂O groups"}, {"frequency_cm-1": 1141, "symmetry": "Au (∥ b)", "relative_intensity": 0, "raman_active": false, "kinetic_energy": "H 88%", "motion": "turns H₂O groups"}, {"frequency_cm-1": 1167, "symmetry": "Bu (⊥ b)", "relative_intensity": 6, "raman_active": false, "kinetic_energy": "H 89%", "motion": "bends HPO₄ groups"}, {"frequency_cm-1": 1181, "symmetry": "Ag", "relative_intensity": null, "raman_active": true, "kinetic_energy": "H 80%", "motion": "bends HPO₄ groups"}, {"frequency_cm-1": 1651, "symmetry": "Ag", "relative_intensity": null, "raman_active": true, "kinetic_energy": "H 96%", "motion": "bends H₂O groups"}, {"frequency_cm-1": 1653, "symmetry": "Bu (⊥ b)", "relative_intensity": 4, "raman_active": false, "kinetic_energy": "H 96%", "motion": "bends H₂O groups"}, {"frequency_cm-1": 2346, "symmetry": "Bu (⊥ b)", "relative_intensity": 100, "raman_active": false, "kinetic_energy": "H 91%", "motion": "stretches O–H"}, {"frequency_cm-1": 2378, "symmetry": "Ag", "relative_intensity": null, "raman_active": true, "kinetic_energy": "H 91%", "motion": "stretches O–H"}, {"frequency_cm-1": 3235, "symmetry": "Bu (⊥ b)", "relative_intensity": 51, "raman_active": false, "kinetic_energy": "H 94%", "motion": "stretches O–H"}, {"frequency_cm-1": 3242, "symmetry": "Ag", "relative_intensity": null, "raman_active": true, "kinetic_energy": "H 94%", "motion": "stretches O–H"}, {"frequency_cm-1": 3589, "symmetry": "Bu (⊥ b)", "relative_intensity": 20, "raman_active": false, "kinetic_energy": "H 94%", "motion": "stretches O–H"}, {"frequency_cm-1": 3592, "symmetry": "Ag", "relative_intensity": null, "raman_active": true, "kinetic_energy": "H 94%", "motion": "stretches O–H"}, {"frequency_cm-1": 3792, "symmetry": "Bu (⊥ b)", "relative_intensity": 8, "raman_active": false, "kinetic_energy": "H 94%", "motion": "stretches O–H"}, {"frequency_cm-1": 3795, "symmetry": "Ag", "relative_intensity": null, "raman_active": true, "kinetic_energy": "H 94%", "motion": "stretches O–H"}]}}, "ground_state": {"method": "r²SCAN+U", "program": "dft", "energy_above_hull_meV_per_atom": 0, "magnetic_order": "ferrimagnetic", "kind_of_order_is_decided_in_this_method": false}, "notes_on_the_results": {"notes": ["No line or strength counts as a value, since the structure is unstable.", "The Born charges, as means over directions and each element's atoms, are 3.24 for Pb, 2.28 for Co, 0.66 for H, 3.68 for P and −1.78 for O. A line's dipole needn't follow from the mean Born charges, since their principal values run from 0.29 to 2.07 for H and from −3.03 to −0.94 for O.", "An imaginary frequency means that in r²SCAN+U the crystal would distort along that vibration. Moving the atoms along the vibration at 237i cm⁻¹ would lower the space group to P2_1.", "A proton lies in a short hydrogen bond, which harmonic vibrations describe poorly.", "The remaining notes are on the crystal's structure and ground state.", "The magnetic order is undecided, since the lowest states are too close to rank with confidence."]}, "run_times": {"this_property": ["r²SCAN+U finite-difference Γ-point phonons with their ground state (38 atoms, 30 k-points, spin-polarised): 55 min on 16 vCPUs (Intel Xeon).", "r²SCAN+U single point with Berry-phase polarisation, 115 runs (38 atoms, 36 k-points, spin-polarised): 22 s to 1.8 min each on 16 vCPUs, summing to 1.8 h.", "HSE06 single point (38 atoms, 8 k-points, spin-polarised): 10 min on 16 vCPUs (Intel Xeon).", "HSE06 DFPT permittivity and Born charges with their ground state (38 atoms, 8 k-points, further k-points of its own for the field's response, spin-polarised): 12 min on 32 vCPUs (Intel Xeon).", "Together these used 53 vCPU-hours."]}}